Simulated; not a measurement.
{"formula": "CsRbCl2F8", "space_group": "I-4", "property": "spin–orbit splittings at the band edges", "method": {"name": "r²SCAN with spin–orbit coupling", "program": "dft", "known_error": "In our tests on 11 semiconductors with no atom heavier than tellurium, r²SCAN's split-off energies were typically 5% under the measured ones (in Carrier and Wei, arXiv:cond-mat/0403409), while its gaps are usually too narrow, and its spin splittings have had only one test against measurement (Sakano et al., arXiv:1205.3005)."}, "notes": ["The bands, and so the gap, were made self-consistent with spin–orbit coupling, with no atom moved.", "Coordinates of k are in the reciprocal axes of the conventional cell.", "The remaining notes are on the crystal's structure and ground state.", "The gap of a halide in r²SCAN is typically 25 to 35% too narrow, by our tests."], "values": {"r²SCAN_gap_without_the_coupling_eV": 3.81, "r²SCAN_gap_with_the_coupling_eV": 3.8, "valence_top_at": "Γ", "conduction_bottom_at": "near k = (0.5, 0, 0.17)", "valence_spin_splitting_meV": 0, "valence_spin_splitting_coefficient_α_eV_Å": "under 0.05", "conduction_spin_splitting_meV": 1, "conduction_spin_splitting_coefficient_α_eV_Å": "under 0.05"}, "structure": {"cell": {"a": 6.175, "c": 11.249}, "sites": [["Cs", "2a", 0, 0, 0], ["Rb", "2c", 0, 0.5, 0.25], ["Cl", "2b", 0, 0, 0.5], ["Cl", "2d", 0, 0.5, 0.75], ["F", "8g", 0.0055, 0.294, 0.4942], ["F", "8g", 0.1029, 0.7757, 0.7534]], "relaxed_in": "r²SCAN", "starting_structure": "a calculated one from the Alexandria database"}, "ground_state": {"method": "r²SCAN", "program": "dft", "energy_above_hull_meV_per_atom": 23, "magnetic_order": "none"}, "notes_on_the_results": {"notes": ["Without the coupling, the conduction edge at the zone-boundary point k = (0.5, 0, 0.5) has three levels within 223 meV. With it, the second pair of levels there lies 38 meV higher than the first, and the third 229 meV higher. The closest fit to one threefold level has a split-off energy of 11 meV. That doesn't count as a value, since the fit misses one of the levels by 4.4 meV.", "Without the coupling, the valence edge isn't a threefold level that lies clear of the other bands, so it gets no split-off energy.", "Spins at the valence edge: the band's two branches lie within 1 meV of each other. Near Γ they have no splitting that is linear in k, or one with a coefficient under 0.05 eV Å.", "Spins at the conduction edge: the band's two branches lie 1.3 meV apart. The edge lies 0.186 Å⁻¹ from the zone-boundary point k = (0.5, 0, 0.5), where time reversal makes them meet, and 1.0 meV lower than the band there. Near that point they have no splitting that is linear in k, or one with a coefficient under 0.05 eV Å. The fit gives about 0.039, which is too small to be resolved here."]}, "run_times": {"this_property": ["r²SCAN+SOC single point with band energies (12 atoms, 4×4×4 k-mesh, with a search for the band edges over many further k-points): 27 s on 16 vCPUs (Intel Xeon)."]}}